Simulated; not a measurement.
{"formula": "CaZrBi2", "space_group": "R-3m", "property": "band gap", "method": {"name": "HSE06, without phonons or spin–orbit coupling, but for the values that name the coupling", "program": "dft", "known_error": "In our tests HSE06 closed several narrow gaps, of up to 0.3 eV, and an optical one of 0.75 eV. A zero can also be false where the real crystal has a lower symmetry."}, "structure": {"cell": {"a": 4.288, "c": 22.284}, "sites": [["Ca", "3a", 0, 0, 0], ["Zr", "3b", 0, 0, 0.5], ["Bi", "6c", 0, 0, 0.2434]], "relaxed_in": "r²SCAN+rVV10", "starting_structure": "a calculated one from the Alexandria database"}, "values": {"band_gap_eV": 0.0, "band_gap_with_spin_orbit_eV": 0.0}, "ground_state": {"method": "r²SCAN+rVV10", "program": "dft", "energy_above_hull_meV_per_atom": 0, "band_gap_eV": 0.0, "band_gap_with_spin_orbit_eV": 0.0, "magnetic_order": "none"}, "notes_on_the_results": {"notes": ["When HSE06 is made self-consistent with spin–orbit coupling, there is still no gap.", "The remaining notes are on the crystal's structure and ground state.", "Spin–orbit coupling takes the ground state's density of states at the Fermi level from 0.21 to 0.26 per eV per atom."]}, "run_times": {"this_property": ["HSE06 single point with band energies (4 atoms, 196 k-points, bands at 3 k-points): 20 s on 16 vCPUs (AMD EPYC).", "r²SCAN+SOC single point with band energies (4 atoms, 256 k-points, with a search for the band edges over many further k-points): 11 s on 16 vCPUs (AMD EPYC).", "HSE06+SOC single point with band energies (4 atoms, 196 k-points, bands at 2 k-points): 2.5 min on 16 vCPUs (AMD EPYC).", "r²SCAN single point, 2 runs (4 atoms): 5 s (81 k-points) and 19 s (2,048 k-points) on 4 vCPUs (AMD EPYC).", "r²SCAN single point with band energies (4 atoms, 400 k-points, bands at 229 k-points): 13 s on 4 vCPUs (AMD EPYC).", "Together these used 51 vCPU-minutes."]}}